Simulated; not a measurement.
{"formula": "CuSnO(AsO4)", "space_group": "C2/c", "property": "Bader charges", "method": {"name": "r²SCAN, with Bader's analysis of the density", "program": "our DFT code", "known_error": "In our tests on over 100 crystals, our DFT code's and VASP's mean charges of an element differed by 0.01 e in the median, and by about 0.3 e at most, in perchlorates, where our DFT code's match a calculation with all the electrons."}, "notes": ["A Bader charge is not an oxidation state: in a salt it's usually smaller, and in an alloy it also counts how the atoms share the space.", "Our own script averages the atoms' charges, and gives any maximum of the density on a bond between two like atoms of a non-metal or metalloid to those atoms.", "Electrons between the atoms, as in an electride, count as an atom's unless the density has a maximum there.", "The values leave out spin–orbit coupling.", "The remaining notes are on the crystal's structure and ground state.", "r²SCAN binds monovalent Cu in oxides too weakly against divalent Cu and the metal, by about 0.1 eV for each Cu atom in our test against measurement. So it makes Cu₂O unstable against CuO and Cu, though the real one is stable.", "r²SCAN puts Cu's and Ag's filled d levels too high, so such a compound's gap is typically 0.8 to 1.5 eV too narrow, and can close."], "structure": {"cell": {"a": 7.63, "b": 8.387, "c": 7.572, "beta": 119.25}, "sites": [["Cu", "4e", 0, 0.3036, 0.25], ["Sn", "4a", 0, 0, 0], ["As", "4e", 0, 0.6468, 0.25], ["O", "4e", 0, 0.0764, 0.25], ["O", "8f", 0.0074, 0.2438, 0.5658], ["O", "8f", 0.1866, 0.4927, 0.85]], "relaxed_in": "r²SCAN", "starting_structure": "a calculated one from the Alexandria database"}, "values": {"mean_charges_e": {"Cu": 0.81, "Sn": 2.65, "As": 2.8, "O": -1.25}, "mean_basin_volumes_Å3": {"Cu": 13.8, "Sn": 9.9, "As": 8.3, "O": 14.7}}, "ground_state": {"method": "r²SCAN", "program": "our DFT code", "energy_above_hull_meV_per_atom": 92, "magnetic_order": "none"}, "notes_on_the_results": {"notes": ["The remaining notes are on the crystal's structure and ground state.", "Spin–orbit coupling takes the ground state's density of states at the Fermi level from 0.11 to 0.03 per eV per atom."]}, "run_times": {"this_property": ["Our DFT code, r²SCAN single point with Bader charges (16 atoms, 480 k-points): 20 s on 16 vCPUs (AMD EPYC)."]}}